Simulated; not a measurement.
{"formula": "GaSn4Se6", "space_group": "Cc", "property": "orbital make-up of the electronic states", "method": {"name": "r²SCAN+rVV10, with Löwdin's projections of the states", "program": "our DFT code", "known_error": "In our tests on 61 crystals, our DFT code and VASP agreed within 0.05 eV on a centre and 1 point on a share nine times in ten, but another choice of orbitals often changes a share by 10 to 60% of itself, and typically moves a centre by 0.1 eV, or by 0.3 for an early metal's d and 0.7 for a metal's p."}, "notes": ["Our DFT code projects the states on free atoms' orbitals, made orthogonal by Löwdin's method, and our own script averages over energy, so counts and shares are approximate.", "A shell's centre is the mean energy of the middle 80% of its filled states, over all its element's atoms, and its marks are the means around their 10% and 90% points. Its count includes its share of the bonds, so a formally empty shell has one too.", "Energies are from the Fermi level, and states are counted down to −17 eV. A shell may have gaps between its marks, so its centre is a mean and needn't be a level. Weight in a distant band can pull a mark far out, and the centre too.", "Densities of states are of both spins, and are converged to about 5%, except beside narrow peaks and in dips. Those at the Fermi level are averaged over about 0.1 eV, so beside a steep edge they take in its tail.", "The rest of the states lies in shells that aren't named, such as most elements' outer s, or in no orbital, as between the atoms.", "These states are calculated without spin–orbit coupling, which would split Se 4p and Sn 5p."], "structure": {"cell": {"a": 15.16, "b": 7.566, "c": 12.797, "beta": 117.72}, "sites": [["Ga", "4a", 0, 0.2002, 0], ["Sn", "4a", 0.033, 0.3531, 0.6066], ["Sn", "4a", 0.225, 0.4999, 0.9361], ["Sn", "4a", 0.2604, 0.0994, 0.2164], ["Sn", "4a", 0.4069, 0.2993, 0.7408], ["Se", "4a", 0.0361, 0.4568, 0.9129], ["Se", "4a", 0.0442, 0.0803, 0.4571], ["Se", "4a", 0.0906, 0.2393, 0.2079], ["Se", "4a", 0.2286, 0.276, 0.7799], ["Se", "4a", 0.3336, 0.1999, 0.4465], ["Se", "4a", 0.3595, 0.3701, 0.1435]], "relaxed_in": "r²SCAN+rVV10", "starting_structure": "a calculated one from the Alexandria database"}, "values": {"filled_shells": {"Ga 4s": {"electrons_per_atom": 1.0, "centre_eV": -8.27, "lower_mark_eV": -14.5, "upper_mark_eV": -4.9}, "Ga 4p": {"electrons_per_atom": 1.8, "centre_eV": null, "lower_mark_eV": null, "upper_mark_eV": -2.4}, "Sn 5s": {"electrons_per_atom": 1.8, "centre_eV": -6.33, "lower_mark_eV": -9.6, "upper_mark_eV": -1.2}, "Sn 5p": {"electrons_per_atom": 1.8, "centre_eV": null, "lower_mark_eV": null, "upper_mark_eV": -1.5}, "Se 4p": {"electrons_per_atom": 4.5, "centre_eV": -3.23, "lower_mark_eV": -6.6, "upper_mark_eV": -1.4}}, "states_at_the_fermi_level_per_eV_per_atom": 0.14, "mean_states_per_eV_per_atom_in_ranges_from_the_fermi_level": {"−1.5 to 0 eV": 0.3, "−0.3 to 0 eV": 0.16, "0 to 0.3 eV": 0.15, "0 to 1.5 eV": 0.16}, "shares_at_the_fermi_level_percent": {"Se 4p": 53, "Sn 5s": 25, "Sn 5p": 14, "Ga 4p": 2, "Ga 4s": 1, "the rest": 6}, "states_at_the_fermi_level_per_eV_per_atom_of_its_element": {"Ga 4s": 0.009, "Ga 4p": 0.03, "Sn 5s": 0.095, "Sn 5p": 0.052, "Se 4p": 0.13}}, "ground_state": {"method": "r²SCAN+rVV10", "program": "our DFT code", "energy_above_hull_meV_per_atom": 109, "magnetic_order": "none"}, "notes_on_the_results": {"notes": ["Part of Ga 4p lies far down, among the s bands, which pull its lower mark down to −13.8 eV, and can pull its centre too, which comes out at −6.82 eV, so neither is given as a value.", "Part of Sn 5p lies far down, among the s bands, which pull its lower mark down to −12.5 eV, and can pull its centre too, which comes out at −4.27 eV, so neither is given as a value.", "Within 1.5 eV of the Fermi level the density of states, per eV and atom and averaged over about 0.1 eV, is highest (0.60) at the upper end of that range. Unaveraged, it is under 0.002, as in a gap or a very light band, from about +0.63 to +0.98 eV.", "The remaining notes are on the crystal's structure and ground state.", "The ground state's Fermi level lies about 0.6 eV below a gap of about 0.4 eV, with 2 holes between them for every 22 atoms."]}, "run_times": {"this_property": ["Our DFT code, r²SCAN+rVV10 single point with density of states (22 atoms, 6×6×6 k-mesh, 10×10×10 k-mesh for the density of states): 13 min on 16 vCPUs (AMD EPYC)."]}}